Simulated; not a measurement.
{"formula": "LiCd2InSe4", "space_group": "Cm", "property": "electric field gradients and quadrupole couplings", "method": {"name": "r²SCAN+rVV10", "program": "dft", "known_error": "In our tests on 74 crystals, 83 quadrupole couplings of various elements lay typically 10% from the measured ones, and within 25% four times in five, though small ones can be far off."}, "notes": ["The gradients are for atoms at rest. Vzz is the tensor's principal value of largest size. A coupling is the size of eQVzz/h, for the isotope's tabulated quadrupole moment Q (Stone, IAEA, INDC(NDS)-0833, 2021). A site's number counts its element's sites in the structure's order.", "Spin–orbit coupling is left out, which can move the gradients at and beside In. In our tests it moved some heavy elements' by next to nothing, and Bi's in Bi₂Se₃ by over half.", "The remaining notes are on the crystal's structure and ground state.", "The gap in r²SCAN+rVV10 is typically 20 to 30% too narrow, by our tests."], "caution": "Some of these results are doubtful; see the notes after them.", "values": {"sites": {"Li": {"Vzz_1e21_V_per_m2": 0.069, "asymmetry": 0.12, "isotope": "7Li", "quadrupole_coupling_size_MHz": 0.067, "highest_NQR_line_MHz": 0.034}, "Cd1": {"Vzz_1e21_V_per_m2": -5.27, "asymmetry": 0.85}, "Cd2": {"Vzz_1e21_V_per_m2": -5.54, "asymmetry": 0.82}, "In": {"Vzz_1e21_V_per_m2": -7.39, "asymmetry": 0.09, "Vzz_axis": "towards a neighbouring Se", "isotope": "115In", "quadrupole_coupling_size_MHz": 138, "highest_NQR_line_MHz": 23.0}, "Se1": {"Vzz_1e21_V_per_m2": -16.8, "asymmetry": 0.68}, "Se2": {"Vzz_1e21_V_per_m2": 12.2, "asymmetry": 0.11}, "Se3": {"Vzz_1e21_V_per_m2": 23.3, "asymmetry": 0.91}, "Se4": {"Vzz_1e21_V_per_m2": -9.44, "asymmetry": 0.01}}}, "structure": {"cell": {"a": 15.678, "b": 4.241, "c": 7.392, "beta": 117.95}, "sites": [["Li", "2a", 0, 0, 0], ["Cd", "2a", 0.2463, 0, 0.8887], ["Cd", "2a", 0.7476, 0, 0.4203], ["In", "2a", 0.4993, 0, 0.4689], ["Se", "2a", 0.0534, 0, 0.7123], ["Se", "2a", 0.3109, 0, 0.2962], ["Se", "2a", 0.5594, 0, 0.2035], ["Se", "2a", 0.8195, 0, 0.8141]], "relaxed_in": "r²SCAN+rVV10", "starting_structure": "a calculated one, made by putting other elements into a structure from the Materials Project or the Crystallography Open Database and relaxing it with the learned potential PET-OMat"}, "ground_state": {"method": "r²SCAN+rVV10", "program": "dft", "energy_above_hull_meV_per_atom": 17, "magnetic_order": "none"}, "notes_on_the_results": {"notes": ["By Löwdin's projections, In's p orbital along the axis of Vzz holds 0.54 electrons, and the two across it 0.51 each on average. These counts move charge from anions to cations, so they compare only between sites with like neighbours, and to about 0.03 electron. In our tests an imbalance of under 0.2 electron followed the gradient poorly.", "Where the asymmetry is near 1, Vzz's sign and axis say little."]}, "run_times": {"this_property": ["r²SCAN+rVV10 single point with electric field gradients (8 atoms, 200 k-points): 47 s on 4 vCPUs (Intel Xeon).", "r²SCAN+rVV10 single point (8 atoms, 200 k-points): 65 s on 4 vCPUs (Intel Xeon).", "Together these used 7.5 vCPU-minutes."]}}